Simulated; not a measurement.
{"formula": "Fr2GdF6", "space_group": "P-62m", "property": "electric field gradients and quadrupole couplings", "method": {"name": "r²SCAN", "program": "dft", "known_error": "In our tests on 74 crystals, none a known magnet or with a U, 83 quadrupole couplings lay typically 10% from the measured ones, but small ones can be far off, and in four salts with nearly degenerate d orbitals Fe's Mössbauer splittings were mostly 1.6 to 3 times too large."}, "notes": ["The gradients are for atoms at rest. Vzz is the tensor's principal value of largest size. A coupling is the size of eQVzz/h, for the isotope's tabulated quadrupole moment Q (Stone, IAEA, INDC(NDS)-0833, 2021). A site's number counts its element's sites in the structure's order.", "Spin–orbit coupling is left out, which can move the gradients at and beside Gd. In our tests it moved some heavy elements' by next to nothing, and Bi's in Bi₂Se₃ by over half.", "The gradient at Gd is less sure than the known error says: in our tests on three metals, Gd's was 0.4 to 1.6 times the measured one.", "We haven't compared a gradient at Fr with measurement, so the known error doesn't cover it.", "The gradients are those of the magnetic state, whose order, uneven filling of the orbitals or slight distortion can give a site a gradient or an asymmetry that the structure's symmetry forbids. Where it makes a site's atoms differ, the largest is given. An NQR line leaves out the hyperfine field of that order, which would split it.", "The remaining notes are on the crystal's structure and ground state.", "Nearly all the compounds of Fr from which the hull is built are copies of like elements' compounds, so a missing competing phase is likelier than usual.", "Without a U, r²SCAN can turn an insulating oxide or halide with moments into a metal.", "r²SCAN can choose the wrong magnetic order in a metal."], "caution": "Some of these results are doubtful; see the notes after them.", "structure": {"cell": {"a": 7.333, "c": 3.798}, "sites": [["Fr", "2c", "1/3", "2/3", 0], ["Gd", "1b", 0, 0, 0.5], ["F", "3f", 0.205, 0, 0], ["F", "3g", 0.6891, 0, 0.5]], "relaxed_in": "r²SCAN", "starting_structure": "a guess, made by putting other elements into another crystal's structure, with its cell estimated from like compounds, by learned potentials and a fit to DFT's volumes"}, "values": {"sites": {"Fr": {"Vzz_1e21_V_per_m2": 20.0, "asymmetry": 0.0}, "Gd": {"Vzz_1e21_V_per_m2": -1.01, "asymmetry": 0.0, "Vzz_axis": "along c", "isotope": "155Gd", "quadrupole_coupling_size_MHz": 31.0, "highest_NQR_line_MHz": 15.5}, "F1": {"Vzz_1e21_V_per_m2": 3.91, "asymmetry": 0.53}, "F2": {"Vzz_1e21_V_per_m2": 4.65, "asymmetry": 0.6}}}, "ground_state": {"method": "r²SCAN", "program": "dft", "energy_above_hull_meV_per_atom": 62, "magnetic_order": "ferromagnetic"}, "notes_on_the_results": {"notes": ["At Fr, F1 and F2, a coarser mesh of k-points may change the gradient by up to a quarter, or by 0.04 × 10²¹ V/m² where it is small."]}, "run_times": {"this_property": ["r²SCAN single point with electric field gradients, 2 runs (9 atoms, spin-polarised): 37 s (1,377 k-points) and 3.0 min (2,662 k-points) on 16 vCPUs."]}}